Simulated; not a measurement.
{"formula": "Ag2Zn", "space_group": "C2/m", "property": "Bader charges", "method": {"name": "r²SCAN, with Bader's analysis of the density", "program": "our DFT code", "known_error": "In our tests on over 100 crystals, our DFT code's and VASP's mean charges of an element differed by 0.01 e in the median, and by about 0.3 e at most, in perchlorates, where our DFT code's match a calculation with all the electrons."}, "notes": ["Sites are numbered by element in the order of the structure's list, and are given only where an element's atoms differ by 0.05 e or more.", "A Bader charge is not an oxidation state: in a salt it's usually smaller, and in an alloy it also counts how the atoms share the space.", "Our own script averages the atoms' charges, and gives any maximum of the density on a bond between two like atoms of a non-metal or metalloid to those atoms.", "Electrons between the atoms, as in an electride, count as an atom's unless the density has a maximum there."], "values": {"mean_charges_e": {"Ag": -0.11, "Zn": 0.22}, "charges_of_unlike_sites_e": {"Ag1": -0.16, "Ag2": -0.07}, "mean_basin_volumes_Å3": {"Ag": 17.5, "Zn": 13.4}}, "structure": {"cell": {"a": 9.664, "b": 2.923, "c": 7.444, "beta": 112.9}, "sites": [["Ag", "4i", 0.004, 0, 0.2188], ["Ag", "4i", 0.3394, 0, 0.4171], ["Zn", "4i", 0.3139, 0, 0.9065]], "relaxed_in": "r²SCAN", "starting_structure": "a calculated one from the Alexandria database"}, "ground_state": {"method": "r²SCAN", "program": "our DFT code", "energy_above_hull_meV_per_atom": 16, "magnetic_order": "none"}, "notes_on_the_results": {"notes": ["The remaining notes are on the crystal's structure and ground state.", "The crystal lies 16 meV per atom above another structure of this formula, one from Alexandria in space group P-62m."]}, "run_times": {"this_property": ["Our DFT code, r²SCAN single point with Bader charges (6 atoms, 972 k-points): 54 s on 4 vCPUs (Intel Xeon)."]}}